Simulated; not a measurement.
{"material": "amorphous Ge₂₂Te₇₈ oxide", "nominal_atomic_percent": {"Ge": 7.33, "O": 66.67, "Te": 26.0}, "how_its_cells_were_made": "The learned potential PET-MAD-S 1.6 cooled 6 melts of about 100 atoms (starting temperature 2800 to 3100 K) at 61 to 67 K/ps, with its pressure corrected to DFT's, to 45% of their starting temperature, and then to 300 K in a few ps. VASP, in r²SCAN+rVV10 without spin, then relaxed each glass's atoms and volume at 0 K. Springs kept the hot anions from pairing. So fast a quench leaves more disorder than a real glass has, and the composition may really crystallise or unmix.", "cell": "Number 2 of 6. One cell's values scatter about the glass's.", "atoms_in_the_cell": {"Ge": 8, "O": 68, "Te": 26}, "structure": {"method": "A learned potential's quench, last relaxed in r²SCAN+rVV10 by our DFT code.", "cubic_cell_side_angstrom": 11.597, "positions_angstrom": {"Ge": [[6.45, 6.86, 6.96], [2.88, 5.8, 1.1], [5.58, 6.57, 2.34], [6.47, 9.72, 3.05], [11.3, 5.05, 2.14], [0.79, 7.92, 8.42], [6.45, 6.33, 10.75], [4.93, 9.35, 5.67]], "O": [[11.15, 3.28, 0.04], [3.67, 4.24, 2.0], [7.42, 10.38, 4.47], [4.25, 1.69, 2.32], [4.65, 6.63, 7.38], [4.77, 2.35, 10.05], [11.23, 6.29, 3.37], [8.27, 7.57, 6.91], [1.03, 9.47, 7.69], [6.92, 8.17, 11.18], [5.76, 1.0, 7.88], [0.47, 10.92, 1.92], [3.22, 1.74, 7.21], [4.97, 9.33, 3.9], [10.81, 4.8, 5.98], [5.95, 5.79, 3.83], [2.24, 6.98, 8.61], [7.58, 0.78, 11.22], [0.97, 0.65, 8.2], [9.19, 5.29, 8.11], [9.14, 9.74, 11.15], [4.82, 7.03, 10.31], [10.86, 2.95, 8.04], [4.18, 3.39, 4.53], [6.69, 8.0, 2.37], [2.94, 10.89, 2.67], [2.57, 4.88, 6.86], [0.63, 0.99, 11.02], [1.83, 2.97, 9.08], [10.02, 9.69, 5.29], [4.94, 3.86, 7.71], [1.99, 9.95, 0.08], [11.5, 8.6, 1.11], [8.61, 1.77, 3.7], [2.8, 2.38, 0.1], [3.84, 6.8, 2.28], [11.06, 3.4, 2.7], [3.27, 8.85, 6.16], [9.93, 1.01, 1.27], [8.24, 3.14, 5.97], [8.82, 5.6, 4.27], [1.0, 6.84, 5.59], [0.64, 9.48, 3.96], [3.52, 4.9, 11.25], [6.03, 7.95, 5.66], [2.47, 7.3, 0.14], [11.12, 0.55, 4.28], [9.96, 5.5, 1.08], [10.93, 7.2, 7.75], [4.24, 11.14, 5.76], [1.77, 4.51, 4.24], [6.01, 4.59, 10.2], [3.43, 10.66, 8.31], [5.88, 9.81, 7.26], [6.11, 5.78, 0.88], [10.81, 5.27, 10.07], [6.83, 5.26, 6.31], [7.89, 10.01, 1.85], [8.29, 6.05, 10.77], [4.51, 9.3, 0.74], [2.75, 1.36, 4.68], [8.05, 3.26, 1.33], [8.81, 0.5, 6.24], [7.63, 10.71, 8.94], [5.8, 11.25, 2.37], [0.23, 8.27, 10.07], [6.94, 6.73, 8.76], [1.25, 5.27, 1.4]], "Te": [[2.22, 1.33, 10.12], [8.41, 10.21, 6.08], [8.27, 8.42, 0.86], [1.67, 9.39, 2.24], [7.28, 4.55, 4.63], [10.53, 6.45, 5.13], [8.08, 1.51, 1.8], [4.21, 11.53, 1.44], [3.6, 5.49, 8.42], [4.37, 1.58, 5.7], [3.66, 8.49, 10.87], [1.24, 2.27, 7.34], [10.7, 10.55, 3.48], [8.89, 7.13, 8.67], [2.82, 2.87, 3.31], [2.36, 10.47, 6.71], [11.1, 4.84, 8.1], [2.57, 5.9, 5.19], [4.51, 3.41, 0.29], [9.6, 2.04, 5.31], [0.02, 2.01, 1.31], [0.11, 9.76, 11.24], [6.11, 3.09, 8.91], [8.79, 11.42, 10.19], [9.47, 4.44, 11.17], [5.42, 10.96, 8.69]]}}, "density": {"method": "The volume that VASP's r²SCAN+rVV10 gave after the learned potential's quench.", "known_error": "It was 4% from the measured density (root mean square) in 45 oxide glasses and dense films.", "g_per_cm3": 5.31}, "thermal_conductivity": {"method": "Calculated by the harmonic theory of Allen and Feldman, in r²SCAN+rVV10 without spin, by our plane-wave PAW DFT code. That relaxed the cell's atoms again at its volume, to 0.003 eV/Å, and found its force constants by perturbation theory, at 500 eV and Γ. They were interpolated to 4×4×4 wavevectors, with the long-ranged forces of the Born charges. A mode's diffusivity sums its couplings to the others by the heat flux, and we gave that sum's delta function a Gaussian's standard deviation of 0.96 meV, which is four spacings of the lower half of the modes. The modes have Bose–Einstein statistics, and the structure is frozen at every temperature. Anharmonicity, the long free paths of sound waves, any electrons' heat and a film's interfaces are left out.", "known_error": "It usually reads low, and it failed its check on films. For about 55 bulk oxide glasses at room temperature, it gave a median 0.8 of the measured value, and 0.65 to 1.1 for eight in ten. About a quarter of those were measured as diffusivities, which we multiplied by our own heat capacities. For 19 oxide and nitride films the median was 0.8 too, but that range was 0.5 to 1.6, and it predicted the changes between one laboratory's films no better than assuming none. In–Zn and In–Ga–Zn oxides read 0.45 to 0.75, and no oxide of Hf or Zr could be checked. Other temperatures are nearly unchecked, and the cold values can be much lower still, as Si₃N₄'s was at 100 K.", "at_300_k_w_per_m_k": 0.49, "along_x_y_and_z_at_300_k_w_per_m_k": [0.48, 0.494, 0.497], "by_temperature_w_per_m_k": {"100 K": 0.277, "150 K": 0.361, "200 K": 0.419, "250 K": 0.46, "300 K": 0.49, "400 K": 0.529, "500 K": 0.551, "600 K": 0.564}}, "dielectric_response": {"method": "Perturbation theory in r²SCAN+rVV10 by our DFT code, on a shifted 2×2×2 mesh, with the ions' part from the harmonic modes at Γ. One soft mode can dominate that part in a cell.", "known_error": "These weren't themselves checked against measurements. In 356 oxide cells both constants were a median 2% above those of a method in VASP, whose static constant erred by about 25% against measured oxides. That one was 1.6 to 1.8 times too high for five of nine films with much La or Zr, and only 0.4 to 0.6 of the four highest measured constants, those of Nb₂O₅, SrTa₂O₆, LaLuO₃ and a bismuth borate.", "electronic_dielectric_constant": 4.16, "static_dielectric_constant": 16.2, "mean_born_charges_e": {"Ge": 4.1, "O": -2.06, "Te": 4.11}}, "run_times": ["r²SCAN+rVV10 relaxation, perturbation theory with a field and Allen–Feldman sums in our DFT code (102 atoms): 727 s on 16 vCPUs (AMD EPYC)."]}